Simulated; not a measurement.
{"formula": "CsTbCdSe3", "space_group": "Cmcm", "property": "Bader charges", "method": {"name": "r²SCAN+rVV10, with Bader's analysis of the density", "program": "our DFT code", "known_error": "In our tests on ten compounds of lanthanides with 4f in the core, our DFT code's charge on the lanthanide was 0.03 to 0.08 e higher than VASP's, and no other element's differed by more."}, "notes": ["Sites are numbered by element in the order of the structure's list, and are given only where an element's atoms differ by 0.05 e or more.", "A Bader charge is not an oxidation state: in a salt it's usually smaller, and in an alloy it also counts how the atoms share the space.", "Our own script averages the atoms' charges, and gives any maximum of the density on a bond between two like atoms of a non-metal or metalloid to those atoms.", "The remaining notes are on the crystal's structure and ground state.", "Tb is calculated as trivalent, with its 4f electrons held in the core, so their moment and levels are left out. Its PAW file is pslibrary's, regenerated with an added f projector that was set by agreement with VASP.", "The gap in r²SCAN+rVV10 is usually too narrow, but the 4f levels that are left out, above all Pr's and Tb's, can really lie inside a wide gap, and make the real one narrower still."], "values": {"mean_charges_e": {"Cs": 0.81, "Tb": 1.89, "Cd": 0.65, "Se": -1.12}, "charges_of_unlike_sites_e": {"Se1": -1.08, "Se2": -1.13}, "mean_basin_volumes_Å3": {"Cs": 37.9, "Tb": 17.0, "Cd": 19.9, "Se": 37.3}}, "structure": {"cell": {"a": 4.254, "b": 15.818, "c": 11.094}, "sites": [["Cs", "4c", 0, 0.257, 0.25], ["Tb", "4a", 0, 0, 0], ["Cd", "4c", 0, 0.5427, 0.25], ["Se", "4c", 0, 0.9405, 0.25], ["Se", "8f", 0, 0.3787, 0.5449]], "relaxed_in": "r²SCAN+rVV10", "starting_structure": "a measured one from the Crystallography Open Database"}, "ground_state": {"method": "r²SCAN+rVV10", "program": "our DFT code", "energy_above_hull_meV_per_atom": 0, "magnetic_order_without_4f_moments": "none"}, "run_times": {"this_property": ["Our DFT code, r²SCAN+rVV10 single point with Bader charges (12 atoms, 120 k-points): 40 s on 4 vCPUs (AMD EPYC)."]}}